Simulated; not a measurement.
{"series": "Ions by the loss of X from CBr3X, in the gas", "what_changes": "the ligand X", "about": "These values are gathered from the members' own records, and the series may have further members that aren't given here. A pair of members is compared in the methods that have both. The methods disagree on it if two put it in opposite orders, each by more than any stated margin, and it's otherwise too close to tell if one is within that margin. Signs are counted likewise. A percentage is null where the mean size is within the margin. Agreement between methods doesn't show that they're right.", "quantities": [{"quantity": "the threshold at 0 K of dissociative attachment, with the electron on what is lost, in eV", "methods_and_checks": ["A threshold is the least energy that an electron has to bring for the parts at rest, with no barrier or resonance calculated, and a negative one means that the step gives out energy. Single points in PySCF, in a triple-zeta basis with diffuse functions (quadruple zeta for CCSD(T)), on ωB97X-D3(BJ) structures, with a shared spin–orbit shift and, unless the value is vertical, zero-point energy. A member may never have been made. Each ion has the lowest form that any start reached. Other isomers weren't searched for, and may lie lower. Thresholds of attachment aren't checked against measurements."], "members": [{"member": "e⁻ + CHBr3 → CBr3 + H⁻ (X = H)", "ωB97M-V": 3.22, "PBE0-D3(BJ)": 3.2, "r²SCAN-D4": 3.05, "B2GP-PLYP-D3(BJ)": 3.37, "CCSD(T)": 3.25}, {"member": "e⁻ + CFBr3 → CBr3 + F⁻ (X = F)", "ωB97M-V": 1.15, "PBE0-D3(BJ)": 1.05, "r²SCAN-D4": 1.03, "B2GP-PLYP-D3(BJ)": 0.97, "CCSD(T)": 1.06}, {"member": "e⁻ + CClBr3 → CBr3 + Cl⁻ (X = Cl)", "ωB97M-V": -0.64, "PBE0-D3(BJ)": -0.72, "r²SCAN-D4": -0.85, "B2GP-PLYP-D3(BJ)": -0.67, "CCSD(T)": -0.63}, {"member": "e⁻ + CBr3I → CBr3 + I⁻ (X = I)", "ωB97M-V": -1.32, "PBE0-D3(BJ)": -1.41, "r²SCAN-D4": -1.56, "B2GP-PLYP-D3(BJ)": -1.23, "CCSD(T)": -1.29}], "agreement": {"margin": 0.05, "all methods": {"on_each_member's_sign": {"agree": 4, "disagree": 0}, "on_each_pair's_order": {"agree": 6, "disagree": 0}}, "PBE0-D3(BJ) against ωB97M-V": {"on_each_member's_sign": {"agree": 4, "disagree": 0}, "on_each_pair's_order": {"agree": 6, "disagree": 0}, "mean_difference": -0.0725, "mean_absolute_difference_as_percent_of_the_mean_size": 4.6, "mean_absolute_difference_in_changes_between_members_as_percent_of_their_mean_size": 1.6}, "r²SCAN-D4 against ωB97M-V": {"on_each_member's_sign": {"agree": 4, "disagree": 0}, "on_each_pair's_order": {"agree": 6, "disagree": 0}, "mean_difference": -0.185, "mean_absolute_difference_as_percent_of_the_mean_size": 11.7, "mean_absolute_difference_in_changes_between_members_as_percent_of_their_mean_size": 2.6}, "B2GP-PLYP-D3(BJ) against ωB97M-V": {"on_each_member's_sign": {"agree": 4, "disagree": 0}, "on_each_pair's_order": {"agree": 6, "disagree": 0}, "mean_difference": 0.0075, "mean_absolute_difference_as_percent_of_the_mean_size": 7.1, "mean_absolute_difference_in_changes_between_members_as_percent_of_their_mean_size": 7.2}, "CCSD(T) against ωB97M-V": {"on_each_member's_sign": {"agree": 4, "disagree": 0}, "on_each_pair's_order": {"agree": 6, "disagree": 0}, "mean_difference": -0.005, "mean_absolute_difference_as_percent_of_the_mean_size": 2.5, "mean_absolute_difference_in_changes_between_members_as_percent_of_their_mean_size": 2.5}}}, {"quantity": "the threshold at 0 K of dissociative ionisation, in eV", "methods_and_checks": ["A threshold is the least energy that an electron has to bring for the parts at rest, with no barrier or resonance calculated, and a negative one means that the step gives out energy. Single points in PySCF, in a triple-zeta basis with diffuse functions (quadruple zeta for CCSD(T)), on ωB97X-D3(BJ) structures, with a shared spin–orbit shift and, unless the value is vertical, zero-point energy. A member may never have been made. Each ion has the lowest form that any start reached. Other isomers weren't searched for, and may lie lower. The check that follows covers only the members that are marked as within it. On 16 measured thresholds of dissociative ionisation (of halomethanes, three hydrides and three carbonyls), ωB97M-V is off by a mean of 0.25 eV (2.1%), which passes the limit of 3% that was set beforehand, as do its trends."], "members": [{"member": "e⁻ + CHBr3 → CBr3⁺ + H + 2 e⁻ (X = H)", "note": "It's within the check.", "ωB97M-V": 11.76, "PBE0-D3(BJ)": 11.6, "r²SCAN-D4": 11.51, "B2GP-PLYP-D3(BJ)": 11.62, "CCSD(T)": 11.8}, {"member": "e⁻ + CFBr3 → CBr3⁺ + F + 2 e⁻ (X = F)", "note": "It's within the check.", "ωB97M-V": 12.27, "PBE0-D3(BJ)": 12.1, "r²SCAN-D4": 12.1, "B2GP-PLYP-D3(BJ)": 12.06, "CCSD(T)": 12.23}, {"member": "e⁻ + CClBr3 → CBr3⁺ + Cl + 2 e⁻ (X = Cl)", "note": "It's within the check.", "ωB97M-V": 10.73, "PBE0-D3(BJ)": 10.62, "r²SCAN-D4": 10.51, "B2GP-PLYP-D3(BJ)": 10.58, "CCSD(T)": 10.72}, {"member": "e⁻ + CBr3I → CBr3⁺ + I + 2 e⁻ (X = I)", "note": "It's within the check.", "ωB97M-V": 9.39, "PBE0-D3(BJ)": 9.38, "r²SCAN-D4": 9.23, "B2GP-PLYP-D3(BJ)": 9.43, "CCSD(T)": 9.48}], "agreement": {"margin": 0.05, "all methods": {"on_each_member's_sign": {"agree": 4, "disagree": 0}, "on_each_pair's_order": {"agree": 6, "disagree": 0}}, "PBE0-D3(BJ) against ωB97M-V": {"on_each_member's_sign": {"agree": 4, "disagree": 0}, "on_each_pair's_order": {"agree": 6, "disagree": 0}, "mean_difference": -0.113, "mean_absolute_difference_as_percent_of_the_mean_size": 1.0, "mean_absolute_difference_in_changes_between_members_as_percent_of_their_mean_size": 5.5}, "r²SCAN-D4 against ωB97M-V": {"on_each_member's_sign": {"agree": 4, "disagree": 0}, "on_each_pair's_order": {"agree": 6, "disagree": 0}, "mean_difference": -0.2, "mean_absolute_difference_as_percent_of_the_mean_size": 1.8, "mean_absolute_difference_in_changes_between_members_as_percent_of_their_mean_size": 3.3}, "B2GP-PLYP-D3(BJ) against ωB97M-V": {"on_each_member's_sign": {"agree": 4, "disagree": 0}, "on_each_pair's_order": {"agree": 6, "disagree": 0}, "mean_difference": -0.115, "mean_absolute_difference_as_percent_of_the_mean_size": 1.2, "mean_absolute_difference_in_changes_between_members_as_percent_of_their_mean_size": 7.9}, "CCSD(T) against ωB97M-V": {"on_each_member's_sign": {"agree": 4, "disagree": 0}, "on_each_pair's_order": {"agree": 6, "disagree": 0}, "mean_difference": 0.02, "mean_absolute_difference_as_percent_of_the_mean_size": 0.4, "mean_absolute_difference_in_changes_between_members_as_percent_of_their_mean_size": 4.6}}}, {"quantity": "the threshold at 0 K of dissociative attachment, with the electron on what remains, in eV", "methods_and_checks": ["A threshold is the least energy that an electron has to bring for the parts at rest, with no barrier or resonance calculated, and a negative one means that the step gives out energy. Single points in PySCF, in a triple-zeta basis with diffuse functions (quadruple zeta for CCSD(T)), on ωB97X-D3(BJ) structures, with a shared spin–orbit shift and, unless the value is vertical, zero-point energy. A member may never have been made. Each ion has the lowest form that any start reached. Other isomers weren't searched for, and may lie lower. Thresholds of attachment aren't checked against measurements."], "members": [{"member": "e⁻ + CHBr3 → CBr3⁻ + H (X = H)", "ωB97M-V": 1.69, "PBE0-D3(BJ)": 1.62, "r²SCAN-D4": 1.46, "B2GP-PLYP-D3(BJ)": 1.63, "CCSD(T)": 1.59}, {"member": "e⁻ + CFBr3 → CBr3⁻ + F (X = F)", "ωB97M-V": 2.2, "PBE0-D3(BJ)": 2.11, "r²SCAN-D4": 2.05, "B2GP-PLYP-D3(BJ)": 2.06, "CCSD(T)": 2.02}, {"member": "e⁻ + CClBr3 → CBr3⁻ + Cl (X = Cl)", "ωB97M-V": 0.66, "PBE0-D3(BJ)": 0.64, "r²SCAN-D4": 0.46, "B2GP-PLYP-D3(BJ)": 0.58, "CCSD(T)": 0.51}, {"member": "e⁻ + CBr3I → CBr3⁻ + I (X = I)", "ωB97M-V": -0.68, "PBE0-D3(BJ)": -0.6, "r²SCAN-D4": -0.83, "B2GP-PLYP-D3(BJ)": -0.57, "CCSD(T)": -0.74}], "agreement": {"margin": 0.05, "all methods": {"on_each_member's_sign": {"agree": 4, "disagree": 0}, "on_each_pair's_order": {"agree": 6, "disagree": 0}}, "PBE0-D3(BJ) against ωB97M-V": {"on_each_member's_sign": {"agree": 4, "disagree": 0}, "on_each_pair's_order": {"agree": 6, "disagree": 0}, "mean_difference": -0.025, "mean_absolute_difference_as_percent_of_the_mean_size": 5.0, "mean_absolute_difference_in_changes_between_members_as_percent_of_their_mean_size": 5.8}, "r²SCAN-D4 against ωB97M-V": {"on_each_member's_sign": {"agree": 4, "disagree": 0}, "on_each_pair's_order": {"agree": 6, "disagree": 0}, "mean_difference": -0.183, "mean_absolute_difference_as_percent_of_the_mean_size": 14.0, "mean_absolute_difference_in_changes_between_members_as_percent_of_their_mean_size": 3.0}, "B2GP-PLYP-D3(BJ) against ωB97M-V": {"on_each_member's_sign": {"agree": 4, "disagree": 0}, "on_each_pair's_order": {"agree": 6, "disagree": 0}, "mean_difference": -0.0425, "mean_absolute_difference_as_percent_of_the_mean_size": 7.5, "mean_absolute_difference_in_changes_between_members_as_percent_of_their_mean_size": 8.0}, "CCSD(T) against ωB97M-V": {"on_each_member's_sign": {"agree": 4, "disagree": 0}, "on_each_pair's_order": {"agree": 6, "disagree": 0}, "mean_difference": -0.122, "mean_absolute_difference_as_percent_of_the_mean_size": 9.4, "mean_absolute_difference_in_changes_between_members_as_percent_of_their_mean_size": 4.2}}}]}